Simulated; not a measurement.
{"formula": "KLiSO4", "space_group": "P31c", "property": "orbital make-up of the electronic states", "method": {"name": "r²SCAN, with Löwdin's projections of the states", "program": "our DFT code", "known_error": "In our tests on 61 crystals, our DFT code and VASP agreed within 0.05 eV on a centre and 1 point on a share nine times in ten, but another choice of orbitals often changes a share by 10 to 60% of itself, and typically moves a centre by 0.1 eV, or by 0.3 for an early metal's d and 0.7 for a metal's p."}, "notes": ["Our DFT code projects the states on free atoms' orbitals, made orthogonal by Löwdin's method, and our own script averages over energy, so counts and shares are approximate.", "A shell's centre is the mean energy of the middle 80% of its filled states, over all its element's atoms, and its marks are the means around their 10% and 90% points. Its count includes its share of the bonds, so a formally empty shell has one too.", "What a shell has below the lowest energy that is counted, as in the 2s bands of N, O and F, is left out, so its count can be short.", "Energies are from the valence-band top, and states are counted down to −12 eV, or −17 for K 3p. A shell may have gaps between its marks, so its centre is a mean and needn't be a level. Weight in a distant band can pull a mark far out, and the centre too.", "The shares of the highest filled and the lowest empty state are means over any states that are degenerate with them. Those within 0.3 eV can differ, since a flatter band nearby can outweigh that state.", "The remaining notes are on the crystal's structure and ground state.", "The gap in r²SCAN is typically 20 to 30% too narrow, by our tests."], "caution": "Some of these results are doubtful; see the notes after them.", "values": {"filled_shells": {"K 3p": {"electrons_per_atom": 6.0, "centre_eV": -11.08, "lower_mark_eV": -11.1, "upper_mark_eV": -11.0}, "S 3p": {"electrons_per_atom": 1.2, "centre_eV": -5.93, "lower_mark_eV": -6.1, "upper_mark_eV": -4.2}, "O 2p": {"electrons_per_atom": 5.0, "centre_eV": -2.57, "lower_mark_eV": -6.4, "upper_mark_eV": -0.2}}, "shares_within_0.3_eV_of_the_valence_band_top_percent": {"O 2p": 99, "the rest": 1}, "shares_within_0.3_eV_of_the_conduction_band_bottom_percent": {"O 2p": 2, "the rest": 98}, "shares_of_the_highest_filled_state_percent": {"O 2p": 99, "the rest": 1}, "shares_of_the_lowest_empty_state_percent": {"the rest": 99}}, "structure": {"cell": {"a": 5.11, "c": 8.706}, "sites": [["K", "2a", 0, 0, 0], ["Li", "2b", "1/3", "2/3", 0.1872], ["S", "2b", "1/3", "2/3", 0.7984], ["O", "2b", "1/3", "2/3", 0.9685], ["O", "6c", 0.0575, 0.3945, 0.7432]], "relaxed_in": "r²SCAN", "starting_structure": "a calculated one from the Materials Project"}, "ground_state": {"method": "r²SCAN", "program": "our DFT code", "energy_above_hull_meV_per_atom": 0, "magnetic_order": "none"}, "notes_on_the_results": {"notes": ["The highest energy at which K 3p holds most of the states is −10.97 eV, and the next band begins 2.10 eV above that.", "The rest of the states lies in shells that aren't named, such as most elements' outer s, or in no orbital, as between the atoms. At the conduction-band bottom it is so large that the named shells are a poor description. Most metals' empty p shells aren't projected on, so their neighbours' counts and shares take in part of that weight."]}, "run_times": {"this_property": ["Our DFT code, r²SCAN single point with density of states (14 atoms, 108 k-points, 1,183-point k-mesh for the density of states): 17 s on 16 vCPUs (AMD EPYC)."]}}